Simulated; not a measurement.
{"molecule": "AlBr3(NCMe)", "what": "The cross section and rate for the ionisation of (acetonitrile)tribromoaluminium by electrons, with its polarisability, in the gas", "formula": "C2H3AlBr3N", "ligands": {"NCMe": "acetonitrile"}, "about": "Each species is calculated as one molecule in vacuum, in its lowest form found. Molecules are chosen to fill series, and some have never been made.", "series": ["The ions of MBr3(NCMe), in the gas", "The ions of Al(NCMe)X3, in the gas", "The ions of AlBr3L (L neutral), in the gas"], "method": {"structure": "The lowest form found of the neutral, a singlet, from starts that the learned potential OrbMol-v2 proposed. It was relaxed in ωB97X-D3(BJ), in PySCF.", "cross_section": "The binary-encounter-Bethe (BEB) model of Kim and Rudd (Phys. Rev. A 50, 3954), a formula with no fitted constant, on the binding and kinetic energies of Hartree–Fock orbitals from PySCF 2.15.1. Those are in def2-TZVP. The level with the largest share (94%) of the orbital that ωB97X-D3(BJ)'s ion lacks is moved to ωB97M-V's vertical ionisation energy, as is any that lies above that, and the others keep Hartree–Fock's energies, which are often too deep. The rates depend strongly on those levels, so they're rougher than the peak. It's the total over all the ions that a collision gives, but leaves out excitation followed by autoionisation. Orbitals of like energies are listed together. Atoms beyond Ne have that basis uncontracted, and SBKJC core potentials, after Huo and Kim (Chem. Phys. Lett. 319, 576). Ionisation from those cores is left out.", "on_G₀W₀'s_levels": "The same sum, on ωB97X-D3(BJ)'s orbitals in that basis, with their binding energies from PySCF's G₀W₀ (density-fitted, by analytic continuation), and with no level moved. Each estimates a band of the photoelectron spectrum, without spin–orbit coupling, though beyond about 20 eV a real band often breaks up into satellites. Levels that DFT puts deeper than 40 eV only keep DFT's energies, and are marked so. A level's make-up is Löwdin's, in the free atoms' orbitals.", "dipole_and_polarisability": "ωB97M-V without its VV10 term, in PySCF, with all electrons in x2c-TZVPPall and diffuse functions. The polarisability is the electronic part alone, from the dipole in small static fields."}, "checks_against_measurements": ["On 13 measured peak cross sections of main-group molecules (etchants, CO2 and halides of Si, Ga, Ge and Sn), BEB on Hartree–Fock's levels is off by a mean of 1.54 Å² (20.6%), and it misses the limits that were set beforehand (20% in values, 50% in their differences, and 85% of those with the right sign). Its mean signed error is -9.8%, and its largest is 3.71 Å². Its differences between related molecules are 38% off, and 10 of the 11 that are clearly not zero have the right sign. On those 13, BEB on G₀W₀'s levels is off by 22.7%, and misses the limits too. On 7 more (alcohols, oxides of nitrogen and C2H2), which are too few to judge, the two are off by 12.5% and 20.6%, or 16.1% and 19.5% with a rough value for SiMe4.", "The rates, and the cross sections away from the peak, aren't checked.", "On 240 measured photoelectron bands up to 20 eV, of 50 small closed-shell molecules with no metal (matched in order), G₀W₀ is off by a mean of 0.24 eV (1.6%) and at most 1.0 eV, which passes the limit of 3% that was set beforehand. On 58 measured first bands of closed shells, many with heavy atoms, G₀W₀ is off by a mean of 0.15 eV (1.3%) and at most 0.5 eV, which passes the limit of 3% that was set beforehand. Radicals' aren't checked.", "On 16 measured polarisabilities (of hydrides, halides, three metallocenes and OsO4), ωB97M-V is off by a mean of 0.31 Å³ (3.6%), which passes the limit of 6% that was set beforehand, as do its trends. It had no case like this one, so this counts as unchecked."], "vertical_ionisation_energy_eV": {"ωB97M-V": 9.71, "PBE0-D3(BJ)": 9.23, "r²SCAN-D4": 9.02, "B2GP-PLYP-D3(BJ)": 9.56, "CCSD(T)": 9.84}, "Hartree–Fock_orbitals_[binding_eV,kinetic_eV,electrons]": [[10.3, 18.7, 2, "moved to the ionisation energy"], [10.7, 18.2, 4], [11.1, 17.7, 6], [12.4, 17.5, 4], [14.2, 17.3, 2], [15.6, 37.4, 4], [18.9, 27.5, 4], [19.8, 40.5, 2], [21.7, 44.9, 2], [27.2, 12.9, 6], [30.2, 38.6, 2], [36.3, 61.1, 2], [309.3, 435.8, 4], [426.3, 601.9, 2]], "BEB_cross_section_Å²": {"10 eV": 0.0533, "12 eV": 1.21, "15 eV": 4.45, "20 eV": 9.36, "30 eV": 15.6, "50 eV": 20.0, "70 eV": 20.5, "100 eV": 19.3, "200 eV": 14.6, "500 eV": 8.28, "1000 eV": 4.95}, "its_peak": {"eV": 64, "Å²": 20.5}, "BEB_rate_coefficient_for_Maxwellian_electrons_m³_per_s": {"kT = 2 eV": {"value": 6.8e-16, "with_the_methods'_highest_and_lowest_ionisation_energies": [6.6e-16, 7.9e-16]}, "kT = 3 eV": {"value": 5.5e-15, "with_the_methods'_highest_and_lowest_ionisation_energies": [5.4e-15, 6e-15]}, "kT = 5 eV": {"value": 3.4e-14, "with_the_methods'_highest_and_lowest_ionisation_energies": [3.3e-14, 3.6e-14]}, "kT = 10 eV": {"value": 1.6e-13, "with_the_methods'_highest_and_lowest_ionisation_energies": [1.6e-13, 1.7e-13]}}, "on_G₀W₀'s_levels": {"G₀W₀_levels_[binding_eV,kinetic_eV,electrons,make-up]": [[9.8, 18.9, 2, "100% Br 4p"], [10.2, 18.4, 4, "98% Br 4p"], [10.6, 18.0, 6, "95% Br 4p"], [11.8, 17.6, 4, "84% Br 4p"], [13.4, 18.4, 2, "69% Br 4p"], [15.0, 38.6, 4, "50% N 2p, 35% C 2p"], [17.9, 28.4, 4, "62% C 2p, 23% H 1s"], [18.0, 41.0, 2, "35% C 2p, 34% N 2p"], [19.6, 43.8, 2, "27% N 2p, 26% C 2p"], [23.2, 13.2, 6, "85% Br 4s"], [26.9, 39.9, 2, "48% C 2s, 25% C 2p"], [31.3, 62.1, 2, "43% N 2s, 28% C 2s"], [283.0, 435.3, 4, "99% C 1s", "DFT's"], [394.8, 601.2, 2, "99% N 1s", "DFT's"]], "BEB_cross_section_Å²": {"10 eV": 0.0276, "12 eV": 1.73, "15 eV": 5.38, "20 eV": 10.7, "30 eV": 17.5, "50 eV": 22.1, "70 eV": 22.4, "100 eV": 21.0, "200 eV": 15.8, "500 eV": 8.9, "1000 eV": 5.31}, "its_peak": {"eV": 62, "Å²": 22.5}, "BEB_rate_coefficient_for_Maxwellian_electrons_m³_per_s": {"kT = 2 eV": 8.6e-16, "kT = 3 eV": 6.6e-15, "kT = 5 eV": 3.9e-14, "kT = 10 eV": 1.8e-13}, "agreement": "Its first level, at 9.84 eV, is 1% above ωB97M-V's vertical ionisation energy without its spin–orbit shift. Its peak is 10% above that on Hartree–Fock's levels, and its rate at kT = 3 eV is 21% above theirs."}, "in_ωB97M-V": {"dipole_moment_D": 9.89, "mean_polarisability_Å³": 17.7}, "atoms_in_ωB97X-D3(BJ)_Å": "Al 0.000 0.000 0.000; Br 0.844 1.178 -1.735; Br 0.093 1.003 2.024; Br 0.391 -2.227 -0.027; C -4.478 0.103 -0.900; C -3.055 0.078 -0.612; N -1.937 0.058 -0.386; H -4.845 -0.922 -0.975; H -4.644 0.624 -1.843; H -4.998 0.623 -0.094", "run_times": ["ωB97X-D3(BJ) relaxations of a neutral species, with its vibrations, and its single points in four functionals and with spin–orbit coupling, and its ions at that structure, its Hartree–Fock orbitals and its dipole in small fields, in PySCF (10 atoms): 1,464 s on 8 vCPUs (AMD EPYC).", "ωB97X-D3(BJ) single points of a neutral and its cation, with the neutral's Hartree–Fock orbitals and G0W0 levels, in PySCF (10 atoms): 306 s on 8 vCPUs (AMD EPYC)."]}